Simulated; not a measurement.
{"formula": "YBe13", "space_group": "Fm-3c", "property": "orbital make-up of the electronic states", "method": {"name": "r²SCAN, with Löwdin's projections of the states", "program": "our DFT code", "known_error": "In our tests on 61 crystals, our DFT code and VASP agreed within 0.05 eV on a centre and 1 point on a share nine times in ten, but another choice of orbitals often changes a share by 10 to 60% of itself, and typically moves a centre by 0.1 eV, or by 0.3 for an early metal's d and 0.7 for a metal's p."}, "notes": ["Our DFT code projects the states on free atoms' orbitals, made orthogonal by Löwdin's method, and our own script averages over energy, so counts and shares are approximate.", "A shell's centre is the mean energy of the middle 80% of its filled states, over all its element's atoms, and its marks are the means around their 10% and 90% points. Its count includes its share of the bonds, so a formally empty shell has one too.", "Energies are from the Fermi level, and states are counted down to −17 eV. A shell may have gaps between its marks, so its centre is a mean and needn't be a level. Weight in a distant band can pull a mark far out, and the centre too.", "Densities of states are of both spins, and are converged to about 5%, except beside narrow peaks and in dips. Those at the Fermi level are averaged over about 0.1 eV, so beside a steep edge they take in its tail.", "The d shell of Y is wide enough to take in part of the neighbours' states, so its weight in the filled states and at the Fermi level can be too high."], "caution": "Some of these results are doubtful; see the notes after them.", "structure": {"cell": {"a": 10.19}, "sites": [["Y", "8a", 0.25, 0.25, 0.25], ["Be", "8b", 0, 0, 0], ["Be", "96i", 0, 0.1137, 0.1764]], "relaxed_in": "r²SCAN", "starting_structure": "a calculated one from the Materials Project"}, "values": {"filled_shells": {"Y 4d": {"electrons_per_atom": 2.0, "centre_eV": -2.49, "lower_mark_eV": -5.9, "upper_mark_eV": -0.3}}, "states_at_the_fermi_level_per_eV_per_atom": 0.18, "mean_states_per_eV_per_atom_in_ranges_from_the_fermi_level": {"−1.5 to 0 eV": 0.15, "−0.3 to 0 eV": 0.21, "0 to 0.3 eV": 0.2, "0 to 1.5 eV": 0.14}, "shares_at_the_fermi_level_percent": {"Y 4d": 23, "the rest": 77}, "states_at_the_fermi_level_per_eV_per_atom_of_its_element": {"Y 4d": 0.59}}, "ground_state": {"method": "r²SCAN", "program": "our DFT code", "energy_above_hull_meV_per_atom": 0, "magnetic_order": "none"}, "notes_on_the_results": {"notes": ["Within 1.5 eV of the Fermi level the density of states, per eV and atom and averaged over about 0.1 eV, is highest (0.32) at −1.45 eV. Within 1.5 eV of the Fermi level it is lowest (0.060) at −0.65 eV.", "The rest of the states lies in shells that aren't named, such as most elements' outer s, or in no orbital, as between the atoms. At the Fermi level it is so large that the named shells are a poor description. Most metals' empty p shells aren't projected on, so their neighbours' counts and shares take in part of that weight."]}, "run_times": {"this_property": ["Our DFT code, r²SCAN single point with density of states (28 atoms, 6×6×6 k-mesh, 11×11×11 k-mesh for the density of states): 9 s on 16 vCPUs (AMD EPYC)."]}}